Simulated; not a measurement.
{"material": "Fm-3m TaC(100) on P6₃/mmc Cd(10-10)", "family": "joints between two conductors", "design": {"substrate": "Cd", "film": "TaC", "fit": 1}, "method": "One abrupt interface between two stoichiometric slabs in vacuum, at 0 K, with the film strained to the substrate. Indices are on the axes of each space group's standard setting. Each crystal was relaxed beforehand in r²SCAN+rVV10 in VASP. The learned potential PET-MAD ranked its faces and endings, and with D3 chose the arrangement, and but for magnetic metals and some other magnets set the film's thinning and inner displacements and each slab's far face, which DFT holds as they are. r²SCAN+rVV10 in our DFT code (PAW, 480 eV, dipole correction) relaxed up to 6 Å on each side of the interface, and the same atoms of each slab alone, for up to three pairs of endings. The values are those of the pair with the highest work of separation less the cost of its two cuts, which is the potential's less what the bare slabs gain in DFT.", "check_against_measurements": {"summary": "The works were compared with published values for 30 pairs. The 6 pairs of solid elements, whose values rest on estimated surface energies, were 0.27 J/m² off (root mean square), but the 24 of a metal on a carbide, nitride or boride, mostly measured as liquid drops and then raised by 28% (the median by which the solid metals' calculated surface energies exceed their liquids' measured surface tensions), were 1.3 J/m² too high on average, and their differences hardly beat predicting none (1.15 against 1.26 J/m²). The work functions of 41 faces, nearly all of elements, were 0.31 eV off, and 0.11 eV too low on average. Works between other compounds, and the distance, are unchecked. About a fifth of the library was added after this comparison: most of its magnets, ordered alloys and semimetals, every crystal of over 24 atoms, and those with Pr, Nd or a noble gas.", "properties": {"work of separation": {"bar": "missed, with an error in a change of 1.18 J/m², against a bar of 0.45 and 1.44 for predicting no change", "least_change_taken_as_resolved": "1.45 J/m²"}, "contact potential": {"bar": "missed, with an error in a change of 0.41 eV, against a bar of 0.30 and 0.82 for predicting no change", "least_change_taken_as_resolved": "0.45 eV"}}}, "warnings": ["Nothing tests whether the two crystals would react, or whether this interface could be grown. Other faces, endings or oxygen contents can give very different values."], "substrate": {"formula": "Cd", "space_group": "P6_3/mmc", "lattice_lengths_A": [2.981, 2.981, 5.549], "face": "(10-10)", "cells_in_the_ending": 1, "outer_planes_before_relaxing": "Cd, Cd at 0.9 Å, Cd at 2.6 Å", "bare_work_function_eV": 4.05}, "film": {"formula": "TaC", "space_group": "Fm-3m", "lattice_lengths_A": [4.455, 4.455, 4.455], "face": "(100)", "cells_in_the_ending": 1, "outer_planes_before_relaxing": "TaC, TaC at 2.2 Å", "note": "The lattice lengths are the unstrained crystal's, and the bare levels the strained film's.", "bare_work_function_eV": 3.65}, "fit": "10 cells of TaC(100) on 6 of Cd(10-10), with [001] along [1-210], in 99.2 Å² and 180 atoms; the film is strained by +3.4% and −3.3% in the plane and +0.1% along its normal", "values": {"work_of_separation_J_per_m2": 1.19, "shortest_distance_across_A": 2.45, "contact_potential_eV": -0.39}, "standard_errors": {}, "definitions": {"work_of_separation_J_per_m2": "The energy to part the interface into two relaxed slabs, with the film still strained.", "shortest_distance_across_A": "The shortest distance between an atom of the substrate and one of the film.", "contact_potential_eV": "The film's work function less the substrate's, on the bare faces that join."}, "search": ["the learned potential PET-MAD, with D3's dispersion, relaxed 32 placings, and has a work of separation of 1.17 J/m² for this one", "Cd ends, before relaxing and in one cell of its face, in Cd, Cd at 0.9 Å, Cd at 2.6 Å", "TaC ends, before relaxing and in one cell of its face, in TaC, TaC at 2.2 Å"], "other_endings": [], "bonding": "shortest distance across 2.45 Å (C–Cd, the film's atom first); contacts within 1.17 times their covalent radii and 0.7 Å of both atoms' shortest: C–Cd 1.0 per nm² at 2.45 Å, Ta–Cd 17.1 per nm² at 3.00–3.66 Å", "structure": {"cell_A": [[-8.943, 0.0, 0.0], [-2.981, -11.097, 0.0], [0.0, 0.0, 38.4]], "symbols": "Cd Cd Cd Cd Cd Cd Cd Cd Cd Cd Cd Cd Cd Cd Cd Cd Cd Cd Cd Cd Cd Cd Cd Cd Cd Cd Cd Cd Cd Cd Cd Cd Cd Cd Cd Cd Cd Cd Cd Cd Cd Cd Cd Cd Cd Cd Cd Cd Cd Cd Cd Cd Cd Cd Cd Cd Cd Cd Cd Cd Ta C Ta C Ta C Ta C Ta C Ta C Ta C Ta C Ta C Ta C Ta C Ta C Ta C Ta C Ta C Ta C Ta C Ta C Ta C Ta C Ta C Ta C Ta C Ta C Ta C Ta C Ta C Ta C Ta C Ta C Ta C Ta C Ta C Ta C Ta C Ta C Ta C Ta C Ta C Ta C Ta C Ta C Ta C Ta C Ta C Ta C Ta C Ta C Ta C Ta C Ta C Ta C Ta C Ta C Ta C Ta C Ta C Ta C Ta C Ta C", "substrate_atoms": 60, "positions_from_the_learned_potential_A": [[-5.95, -1.4, 6.84], [-7.45, -4.17, 7.31], [-7.45, -1.39, 9.47], [-8.94, -4.16, 10.13], [-5.96, -1.39, 12.0], [-7.45, -4.16, 12.86], [-7.47, -1.46, 14.75], [-8.88, -4.46, 15.28], [-6.11, -1.41, 17.83], [-7.76, -3.96, 17.93], [-2.97, -1.4, 6.84], [-4.47, -4.17, 7.31], [-4.47, -1.39, 9.47], [-5.96, -4.16, 10.13], [-2.98, -1.39, 12.0], [-4.47, -4.16, 12.86], [-4.53, -1.41, 14.61], [-5.94, -3.95, 15.53], [-3.18, -1.28, 17.29], [-4.35, -3.99, 17.98], [-5.95, -6.95, 6.84], [-7.45, -9.72, 7.31], [-7.45, -6.94, 9.47], [-8.94, -9.71, 10.13], [-5.96, -6.94, 12.0], [-7.45, -9.71, 12.86], [-7.29, -6.97, 14.65], [-8.88, -9.71, 15.4], [-6.0, -6.46, 17.8], [-7.34, -9.73, 17.92], [-8.93, -1.4, 6.84], [-1.49, -4.17, 7.31], [-1.49, -1.39, 9.47], [-2.98, -4.16, 10.13], [-8.94, -1.39, 12.0], [-1.49, -4.16, 12.86], [-1.53, -1.73, 14.76], [-3.14, -4.8, 15.31], [-9.11, -1.06, 17.52], [-1.57, -3.67, 17.43], [-2.97, -6.95, 6.84], [-4.47, -9.72, 7.31], [-4.47, -6.94, 9.47], [-5.96, -9.71, 10.13], [-2.98, -6.94, 12.0], [-4.47, -9.71, 12.86], [-4.47, -7.37, 15.01], [-5.93, -10.01, 15.41], [-2.59, -6.59, 17.79], [-4.41, -8.94, 17.87], [-8.93, -6.95, 6.84], [-10.43, -9.72, 7.31], [-10.43, -6.94, 9.47], [-2.98, -9.71, 10.13], [-8.94, -6.94, 12.0], [-10.43, -9.71, 12.86], [-10.43, -7.18, 14.71], [-2.97, -10.06, 15.4], [-8.75, -6.98, 17.25], [-10.4, -9.64, 17.85], [-11.17, -10.63, 31.34], [-8.34, -1.76, 31.56], [-4.46, -10.63, 29.21], [-11.17, -10.63, 29.28], [-11.17, -10.63, 27.04], [-11.02, -8.41, 27.04], [-4.46, -10.63, 24.8], [-11.17, -10.63, 24.83], [-11.17, -10.63, 22.64], [-4.47, -10.64, 22.57], [-4.46, -10.66, 20.49], [-11.18, -10.63, 20.33], [-1.93, -6.19, 31.34], [-11.02, -8.41, 31.56], [-4.16, -6.19, 29.21], [-1.93, -6.2, 29.28], [-1.93, -6.19, 27.04], [-1.78, -3.97, 27.04], [-4.16, -6.19, 24.8], [-1.93, -6.19, 24.83], [-1.93, -6.19, 22.63], [-4.17, -6.2, 22.57], [-4.17, -6.21, 20.48], [-1.93, -6.19, 20.3], [-8.78, -8.41, 31.34], [-8.93, -10.63, 31.56], [-11.02, -8.41, 29.21], [-8.78, -8.41, 29.28], [-8.78, -8.41, 27.04], [-8.63, -6.19, 27.04], [-11.02, -8.41, 24.81], [-8.79, -8.41, 24.84], [-8.79, -8.41, 22.64], [-11.02, -8.41, 22.58], [-11.02, -8.4, 20.49], [-8.78, -8.4, 20.34], [-6.7, -10.63, 31.34], [-3.86, -1.76, 31.56], [-8.93, -10.63, 29.21], [-6.7, -10.63, 29.28], [-6.7, -10.63, 27.04], [-6.55, -8.41, 27.04], [-8.93, -10.63, 24.81], [-6.7, -10.63, 24.83], [-6.71, -10.63, 22.63], [-8.94, -10.63, 22.57], [-8.95, -10.61, 20.48], [-6.7, -10.63, 20.31], [-8.48, -3.97, 31.34], [-8.63, -6.19, 31.56], [-1.78, -3.98, 29.21], [-8.49, -3.98, 29.28], [-8.49, -3.97, 27.04], [-8.34, -1.76, 27.04], [-1.78, -3.97, 24.8], [-8.49, -3.97, 24.83], [-8.49, -3.97, 22.63], [-1.78, -3.98, 22.56], [-1.77, -3.96, 20.46], [-8.48, -3.98, 20.3], [-6.4, -6.19, 31.34], [-6.55, -8.41, 31.56], [-8.63, -6.19, 29.21], [-6.4, -6.2, 29.28], [-6.4, -6.19, 27.04], [-6.25, -3.97, 27.04], [-8.64, -6.19, 24.8], [-6.4, -6.19, 24.83], [-6.4, -6.19, 22.64], [-8.64, -6.19, 22.55], [-8.64, -6.22, 20.45], [-6.4, -6.2, 20.33], [-4.31, -8.41, 31.34], [-4.46, -10.63, 31.56], [-6.55, -8.41, 29.21], [-4.31, -8.41, 29.28], [-4.31, -8.41, 27.04], [-4.16, -6.19, 27.04], [-6.55, -8.41, 24.81], [-4.32, -8.41, 24.84], [-4.31, -8.42, 22.64], [-6.55, -8.42, 22.58], [-6.54, -8.4, 20.49], [-4.31, -8.43, 20.33], [-6.1, -1.75, 31.34], [-6.25, -3.98, 31.56], [-8.34, -1.76, 29.21], [-6.1, -1.76, 29.28], [-6.1, -1.76, 27.04], [-8.93, -10.63, 27.04], [-8.34, -1.75, 24.8], [-6.1, -1.75, 24.83], [-6.1, -1.75, 22.63], [-8.34, -1.76, 22.56], [-8.34, -1.74, 20.45], [-6.1, -1.75, 20.34], [-4.01, -3.97, 31.34], [-4.16, -6.19, 31.56], [-6.25, -3.98, 29.21], [-4.02, -3.98, 29.28], [-4.01, -3.97, 27.04], [-3.87, -1.76, 27.04], [-6.25, -3.97, 24.81], [-4.02, -3.97, 24.83], [-4.01, -3.97, 22.63], [-6.25, -3.97, 22.58], [-6.24, -3.97, 20.5], [-4.01, -3.97, 20.33], [-1.63, -1.75, 31.34], [-1.78, -3.98, 31.56], [-3.87, -1.76, 29.21], [-1.63, -1.76, 29.28], [-1.63, -1.76, 27.04], [-4.46, -10.63, 27.04], [-3.86, -1.75, 24.8], [-1.63, -1.75, 24.83], [-1.63, -1.77, 22.63], [-3.87, -1.75, 22.55], [-3.85, -1.73, 20.45], [-1.63, -1.76, 20.32]], "relaxed_positions_A": [[-5.95, -1.4, 6.84], [-7.45, -4.17, 7.31], [-7.45, -1.39, 9.47], [-8.94, -4.16, 10.13], [-5.96, -1.39, 12.0], [-7.45, -4.16, 12.86], [-7.44, -1.47, 14.74], [-8.92, -4.35, 15.29], [-6.03, -1.27, 17.78], [-7.66, -3.89, 17.87], [-2.97, -1.4, 6.84], [-4.47, -4.17, 7.31], [-4.47, -1.39, 9.47], [-5.96, -4.16, 10.13], [-2.98, -1.39, 12.0], [-4.47, -4.16, 12.86], [-4.54, -1.48, 14.67], [-5.97, -4.19, 15.39], [-3.1, -1.13, 17.38], [-4.43, -3.99, 17.94], [-5.95, -6.95, 6.84], [-7.45, -9.72, 7.31], [-7.45, -6.94, 9.47], [-8.94, -9.71, 10.13], [-5.96, -6.94, 12.0], [-7.45, -9.71, 12.86], [-7.37, -6.95, 14.67], [-8.92, -9.59, 15.3], [-5.98, -6.68, 17.71], [-7.46, -9.5, 17.8], [-8.93, -1.4, 6.84], [-1.49, -4.17, 7.31], [-1.49, -1.39, 9.47], [-2.98, -4.16, 10.13], [-8.94, -1.39, 12.0], [-1.49, -4.16, 12.86], [-1.52, -1.65, 14.76], [-3.09, -4.58, 15.31], [-9.0, -1.03, 17.45], [-1.57, -3.62, 17.49], [-2.97, -6.95, 6.84], [-4.47, -9.72, 7.31], [-4.47, -6.94, 9.47], [-5.96, -9.71, 10.13], [-2.98, -6.94, 12.0], [-4.47, -9.71, 12.86], [-4.5, -7.24, 14.81], [-5.98, -10.02, 15.31], [-2.89, -6.72, 17.59], [-4.49, -9.33, 17.76], [-8.93, -6.95, 6.84], [-10.43, -9.72, 7.31], [-10.43, -6.94, 9.47], [-2.98, -9.71, 10.13], [-8.94, -6.94, 12.0], [-10.43, -9.71, 12.86], [-10.46, -7.04, 14.68], [-2.97, -9.99, 15.33], [-8.89, -6.71, 17.28], [-10.38, -9.43, 17.76], [-11.14, -10.62, 31.38], [-8.31, -1.74, 31.6], [-4.44, -10.62, 29.24], [-11.14, -10.62, 29.32], [-11.14, -10.62, 27.07], [-10.99, -8.4, 27.07], [-4.43, -10.63, 24.81], [-11.14, -10.62, 24.86], [-11.13, -10.62, 22.63], [-4.44, -10.62, 22.6], [-4.42, -10.66, 20.5], [-11.15, -10.62, 20.36], [-1.9, -6.18, 31.38], [-10.99, -8.4, 31.6], [-4.14, -6.18, 29.24], [-1.9, -6.18, 29.32], [-1.9, -6.18, 27.07], [-1.75, -3.96, 27.07], [-4.14, -6.18, 24.81], [-1.9, -6.18, 24.86], [-1.9, -6.18, 22.64], [-4.14, -6.18, 22.6], [-4.15, -6.2, 20.48], [-1.9, -6.17, 20.34], [-8.76, -8.4, 31.38], [-8.91, -10.62, 31.6], [-10.99, -8.4, 29.24], [-8.76, -8.4, 29.32], [-8.76, -8.4, 27.07], [-8.61, -6.18, 27.07], [-11.0, -8.39, 24.82], [-8.76, -8.4, 24.86], [-8.77, -8.4, 22.63], [-11.0, -8.4, 22.61], [-11.0, -8.37, 20.49], [-8.76, -8.38, 20.37], [-6.67, -10.62, 31.38], [-3.84, -1.74, 31.6], [-8.91, -10.62, 29.24], [-6.67, -10.62, 29.32], [-6.67, -10.62, 27.07], [-6.52, -8.4, 27.07], [-8.91, -10.61, 24.82], [-6.67, -10.62, 24.86], [-6.68, -10.61, 22.63], [-8.91, -10.61, 22.6], [-8.93, -10.59, 20.48], [-6.67, -10.62, 20.35], [-8.46, -3.96, 31.38], [-8.61, -6.18, 31.6], [-1.75, -3.96, 29.24], [-8.46, -3.96, 29.32], [-8.46, -3.96, 27.07], [-8.31, -1.74, 27.07], [-1.76, -3.96, 24.81], [-8.46, -3.96, 24.86], [-8.47, -3.95, 22.63], [-1.75, -3.96, 22.6], [-1.75, -3.96, 20.49], [-8.45, -3.96, 20.32], [-6.37, -6.18, 31.38], [-6.52, -8.4, 31.6], [-8.61, -6.18, 29.24], [-6.38, -6.18, 29.32], [-6.37, -6.18, 27.07], [-6.23, -3.96, 27.07], [-8.61, -6.18, 24.81], [-6.38, -6.18, 24.86], [-6.37, -6.18, 22.63], [-8.61, -6.18, 22.59], [-8.61, -6.19, 20.48], [-6.37, -6.18, 20.35], [-4.29, -8.4, 31.38], [-4.44, -10.62, 31.6], [-6.52, -8.4, 29.24], [-4.29, -8.4, 29.32], [-4.29, -8.4, 27.07], [-4.14, -6.18, 27.07], [-6.51, -8.41, 24.81], [-4.29, -8.4, 24.86], [-4.28, -8.4, 22.64], [-6.52, -8.4, 22.61], [-6.5, -8.41, 20.49], [-4.28, -8.41, 20.35], [-6.07, -1.74, 31.38], [-6.22, -3.96, 31.6], [-8.31, -1.74, 29.24], [-6.08, -1.74, 29.32], [-6.08, -1.74, 27.07], [-8.91, -10.62, 27.07], [-8.31, -1.75, 24.81], [-6.07, -1.74, 24.86], [-6.09, -1.73, 22.63], [-8.31, -1.74, 22.6], [-8.31, -1.74, 20.47], [-6.07, -1.73, 20.36], [-3.99, -3.96, 31.38], [-4.14, -6.18, 31.6], [-6.22, -3.96, 29.24], [-3.99, -3.96, 29.32], [-3.99, -3.96, 27.07], [-3.84, -1.74, 27.07], [-6.22, -3.96, 24.82], [-3.99, -3.96, 24.86], [-3.98, -3.97, 22.63], [-6.22, -3.96, 22.62], [-6.22, -3.96, 20.51], [-3.99, -3.96, 20.35], [-1.6, -1.74, 31.38], [-1.75, -3.96, 31.6], [-3.84, -1.74, 29.24], [-1.61, -1.74, 29.32], [-1.6, -1.74, 27.07], [-4.44, -10.62, 27.07], [-3.84, -1.73, 24.81], [-1.61, -1.74, 24.86], [-1.59, -1.75, 22.64], [-3.84, -1.74, 22.6], [-3.83, -1.71, 20.48], [-1.61, -1.74, 20.36]], "largest_force_eV_per_A": 0.052}, "run_times": ["structure search with the learned potential PET-MAD and D3 (180 atoms): 135 s on 16 vCPUs (Intel Xeon).", "r²SCAN+rVV10 relaxation of a slab in our DFT code, 3 runs (60 to 180 atoms): 157 to 582 s each on 16 vCPUs (AMD EPYC, Intel Xeon).", "r²SCAN+rVV10 single point of a slab in our DFT code (180 atoms): 402 s on 60 vCPUs (Intel Xeon).", "r²SCAN+rVV10 single point of a slab in our DFT code, 2 runs (60 to 120 atoms): 182 to 225 s each on 16 vCPUs (Intel Xeon)."]}